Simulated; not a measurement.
{"formula": "CaIn2S4", "space_group": "Cccm", "property": "point defect", "of": {"defect": "In on S's site", "site": ["S", "8l", 0.2117, 0.9292, 0]}, "method": {"name": "r²SCAN supercell at one k-point, searched from several starting structures in PBEsol, corrected for its size, and set against HSE06's band edges", "program": "VASP 6.6.1, with our DFT code for the band edges and the permittivity, and pydefect 0.10.1 for the correction"}, "notes": ["The remaining notes are on the crystal's structure and ground state.", "The gap in r²SCAN is typically 20 to 30% too narrow, by our tests."], "caution": "Some of these results are doubtful; see the notes after them.", "values": {"host_band_gap_eV": 3.11, "stable_charges": [3, 1, 0, -1, -3], "further_charges_may_be_stable": true, "transition_levels": [{"charges": "+3/+1", "above_valence_band_eV": 1.19, "below_conduction_band_eV": 1.92}, {"charges": "+1/0", "above_valence_band_eV": 2.07, "below_conduction_band_eV": 1.04}, {"charges": "0/-1", "above_valence_band_eV": 2.5, "below_conduction_band_eV": 0.61}, {"charges": "-1/-3", "above_valence_band_eV": 2.98, "below_conduction_band_eV": 0.13}], "formation_energy_with_fermi_level_at_valence_band_top_eV": {"+3": -1.75, "+2": -0.49, "+1": 0.63, "0": 2.7, "-1": 5.2, "-2": 8.4, "-3": 11.15}, "formation_energy_with_fermi_level_in_mid_gap_eV": 2.18, "growth_for_these_energies": {"favours_the_defect": "most", "chemical_potentials_from_elements_at_0_K_eV": {"In": -0.38, "S": -1.03}, "in_equilibrium_with": ["the phases into which the crystal would decompose, in its place", "solid In₂S₃ from the Materials Project", "solid InS from the Materials Project"]}, "opposite_growth": {"chemical_potentials_from_elements_at_0_K_eV": {"In": -1.92, "S": 0.0}, "in_equilibrium_with": ["the phases into which the crystal would decompose, in its place", "elemental S", "solid In₂S₃ from the Materials Project"], "adds_to_formation_energy_eV": 2.57}, "unpaired_electrons": {"+3": 0, "+1": 0, "0": 1, "-1": 0, "-3": 0}, "capture_of_a_carrier": {"charge_before": 3, "captures": "electron", "zero_phonon_line_eV": 1.85, "relaxation_energy_eV": 0.49, "mean_phonon_energy_meV": 21, "huang_rhys_factor": 24.0, "classical_barrier_to_nonradiative_capture_eV": 0.94, "emission_peak_if_radiative_eV": 1.36, "emission_width_at_300_K_eV": 0.38}}, "structure": {"cell": {"a": 6.544, "b": 10.208, "c": 10.259}, "sites": [["Ca", "4a", 0, 0, 0.25], ["In", "8l", 0.0036, 0.2813, 0], ["S", "8k", 0.25, 0.25, 0.1818], ["S", "8l", 0.2117, 0.9292, 0]], "relaxed_in": "r²SCAN", "starting_structure": "a calculated one from the Open Quantum Materials Database"}, "ground_state": {"method": "r²SCAN", "program": "our DFT code", "energy_above_hull_meV_per_atom": 41, "magnetic_order": "none"}, "notes_on_the_results": {"notes": ["Charges from +3 to −3 were calculated, in a supercell of 56 atoms whose images lie 12.1 Å apart. There, at one mean-value k-point, away from Γ, VASP relaxed 22 defect structures with PBEsol, and then, with r²SCAN, the best at each charge that the defect held. A relaxation stops, often at its first step in the second functional, once it is predicted to gain under 4 meV more in the first or 8 meV in the second, and that gain is counted. One that runs out of steps may have up to 50 meV left. The size correction (after Kumagai and Oba) uses a static permittivity of 10.2 to 14.9 by axis. Of two sites it is on the one that is lowest at a charge of −3, by 0.60 eV in PBEsol. Its other charges were started only there, and on another site its levels may differ.", "Aligned by the mean electrostatic potential, HSE06's valence-band top lies 0.39 eV below r²SCAN's, and its conduction-band bottom 0.09 eV above r²SCAN's, whose gap is 2.63 eV with the supercell's settings. Unless it is said below, a deep level stays put while those edges move, so its depth changes by that edge's shift.", "The level (+3/+1) takes more than one electron at once, but there the charge +2 lies 0.07 eV higher, so near that a negative U isn't shown. The level (−1/−3) takes more than one electron at once (negative U), and there the charge −2 lies 0.22 eV higher.", "At a charge of −3, it has 1 S at 2.68 Å and 3 In at 2.71 to 2.83 Å, where S had 2 In at 2.43 to 2.57 Å and 2 Ca at 3.00 Å (of which 2 Ca are now 3.27 to 4.07 Å away), and lies 1.0 Å off the site, and 2 S atoms have moved 0.5 to 0.7 Å off their sites. At a charge of −1, it has 3 In at 2.73 to 3.00 Å, 1 Ca at 3.08 Å and 1 S at 3.13 Å, where S had 2 In at 2.43 to 2.57 Å and 2 Ca at 3.00 Å (of which 1 Ca is now 4.18 Å away), and lies 1.1 Å off the site. At a charge of 0, with one unpaired electron and 46% of the atoms' spin on two In, it has 7 S at 2.97 to 3.50 Å, 3 In at 3.09 to 3.56 Å and 1 Ca at 3.49 Å, where S had 3 In at 2.43 to 3.49 Å and 2 Ca at 3.00 Å (of which 2 Ca are now 3.64 to 6.01 Å away and 1 In is now 4.68 Å away), and lies 3.1 Å off the site. At a charge of +1, it has 4 In at 2.71 to 3.34 Å, 3 S at 2.71 to 3.23 Å and 2 Ca at 3.45 Å, where S had 2 In at 2.43 to 2.57 Å, 2 Ca at 3.00 Å and 1 S at 3.13 Å, and lies 0.5 Å off the site, and 2 S atoms have moved 0.8 Å towards the defect's site. At a charge of +3, it has 3 S at 2.69 to 2.74 Å and 3 In at 2.84 to 3.26 Å, where S had 2 In at 2.43 to 2.57 Å and 2 Ca at 3.00 Å (of which 2 Ca are now 3.52 Å away and 1 In is now 3.97 Å away), and lies 0.8 Å off the site.", "These energies put the crystal 41 meV per atom above its competing phases of other formulas, so it is taken as level with them, which narrows the chemical potentials' range or fixes them.", "At a charge of +3 the defect can capture an electron from the conduction-band bottom, which frees 1.85 eV. The atoms then move, by 8.8 amu^½ Å in mass-weighted distance, and give 0.49 eV to phonons, so the emission peaks at 1.36 eV. Of that relaxation, 0.17 eV is the correction for the cell's size, mostly for the ions' polarisation beyond it. The motion and its forces are only those within the cell. By the forces that set off that motion, the phonons' mean energy is 21 meV, and so the Huang–Rhys factor is 24. That makes the band 0.24 eV wide at half its height in the cold, and 0.38 eV at 300 K. The two states' parabolas cross 0.94 eV up, which is the classical barrier to capture without light. Any error in HSE06's gap passes into these energies. This capture is at the level (+3/+2), 1.26 eV above the valence-band top and 1.85 eV below the conduction-band bottom. That isn't among the levels above, since the state at a charge of +2 misses being stable by 0.07 eV where it comes nearest. In that state, with one unpaired electron and 53% of the atoms' spin on three In, it has 3 S at 2.71 to 3.01 Å and 3 In at 2.80 to 3.20 Å, where S had 2 In at 2.43 to 2.57 Å, 2 Ca at 3.00 Å and 1 S at 3.13 Å (of which 2 Ca are now 3.48 Å away), and lies 0.5 Å off the site. Stiff modes rule the phonons' mean energy, so the Huang–Rhys factor is a lower bound. In our tests in GaN, this method's emission peaks were 0.15 to 0.9 eV too low.", "That near the conduction-band bottom, and at so high a charge, (−1/−3) may not lie in the gap at all, given the error of the correction for the cell's size.", "A separate search, for the crystal's doping limits, found this defect lower, with a formation energy at the valence-band top of 5.00 eV at a charge of −1, though perhaps on another site. So a stable charge or a level may be missing or wrong here.", "With the Fermi level less than 0.58 eV above the valence-band top its energy is below zero, so it would form until it had pushed the Fermi level back.", "No charge more positive than +3 was calculated, though it may reach one, so a level may be missing, and the formation energy too high. At a charge of 0 it has moved so far that it is really an interstitial beside a vacancy. Only the nearest neighbours are listed, so longer bonds may be left out. HSE06 often makes so wide a gap too narrow, by a few tenths of an eV or, in the widest, by over 2 eV, so levels may lie further from one edge or both than is given, and one just inside the true gap may be missed. The edges' error also passes into the formation energies of charged states, and of those with a shallow or localised carrier."], "on_the_method": {"known_error": "This sort of defect wasn't checked systematically, but donors' levels deeper than 0.1 eV were 0.4 eV from measured ones on average, and anion vacancies' 0.6 eV; formation energies were 0.5 eV off for Schottky and Frenkel pairs, nearly all in halides, and a like calculation of neutral oxygen vacancies was 0.8 eV off."}}, "run_times": {"this_property": ["Our DFT code, r²SCAN single point (14 atoms, 32 k-points): 16 s on 4 vCPUs (Intel Xeon).", "Our DFT code, HSE06 single point with band energies (14 atoms, 32 k-points, bands at 4 k-points): 4.3 min on 16 vCPUs (Intel Xeon).", "Our DFT code, r²SCAN single point with band energies (14 atoms, 75 k-points, bands at 4 k-points): 28 s on 4 vCPUs (Intel Xeon).", "Our DFT code, r²SCAN DFPT Γ-point phonons, permittivity and Born charges with their ground state (14 atoms, 48 k-points, further k-points of its own for the field's response): 32 s on 16 vCPUs (AMD EPYC).", "pydefect, finite-size charge corrections, 27 runs: 2 to 3 s each on 4 vCPUs, summing to 66 s.", "Its runs, timed or not, include those on the perfect crystal, and any on an element, but not those behind its hull of competing phases."]}}